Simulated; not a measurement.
{"formula": "RbFeMo2O8", "space_group": "P-3m1", "property": "the optical frequencies, with the atoms that move in each", "method": {"name": "lattice dynamics at Γ, starting from the crystal as relaxed in r²SCAN+D4", "program": "our DFT code", "run_in": "r²SCAN+D4", "as_run": ["Our DFT code calculated the vibrations at Γ from displacements in r²SCAN+D4, for the relaxed crystal, in its magnetic order and averaged over that order's domains."], "in_general": "The harmonic frequencies at the zone centre of the primitive cell are calculated in the ground state's own method and magnetic order, for a metal or an insulator. They leave out the longitudinal shift, anharmonicity and the rest of the zone, so they can't show that a crystal is stable. Against 15 or more crystals' measurements, r²SCAN's and HSE06's highest frequency was typically 2 or 3% off, more if soft. Our DFT code gives the force constants, or VASP the forces on displaced atoms, from which our own scripts take them. The scripts impose the crystal's symmetry and the acoustic sum rule, and find the modes.", "caveats": ["An imaginary frequency means that in r²SCAN+D4 the crystal would distort along that vibration."]}, "notes": ["Our DFT code calculated the vibrations at Γ from displacements in r²SCAN+D4, for the relaxed crystal, in its magnetic order and averaged over that order's domains."], "caution": "Some of these results are doubtful; see the notes after them.", "values": {"lowest_optical_vibration_at_Γ_in_cm⁻¹": -40, "highest_vibration_at_Γ_without_the_longitudinal_shift_in_cm⁻¹": 978}, "structure": {"cell": {"a": 5.689, "c": 7.369}, "sites": [["Rb", "1a", 0, 0, 0], ["Fe", "1b", 0, 0, 0.5], ["Mo", "2d", "1/3", "2/3", 0.2646], ["O", "2d", "1/3", "2/3", 0.0309], ["O", "6i", 0.1619, 0.8381, 0.3401]], "relaxed_in": "r²SCAN+D4", "starting_structure": "a calculated one from the Materials Project"}, "notes_on_the_results": {"notes": ["Optical vibrations at Γ in cm⁻¹, each with the element that has the largest share of its kinetic energy: 40i (100% O), 64 (×2, 72% O), 67 (×2, 77% Rb), 118 (80% Rb), 127 (100% O), 148 (×2, 93% O), 150 (×2, 71% O), 157 (76% Mo), 226 (×2, 75% Fe), 263 (55% Fe), 295 (×2, 96% O), 338 (×2, 92% O), 346 (×2, 85% O), 359 (64% O), 365 (×2, 72% O), 366 (96% O), 764 (×2, 79% O), 791 (×2, 79% O), 878 (83% O), 948 (81% O), 968 (97% O), 978 (100% O). In a polar crystal these are the transverse frequencies.", "An imaginary frequency means that in r²SCAN+D4 the crystal would distort along that vibration. Moving the atoms along the vibration at 40i cm⁻¹ would lower the space group to P-3.", "By site, the lowest vibration's kinetic energy is 100% O2.", "With an imaginary vibration, no element's frequency in step with its copies is given, nor the root mean square of all."]}, "run_times": {"this_calculation": ["Our DFT code, r²SCAN+D4 finite-difference Γ-point phonons with their ground state (24 atoms, 45 k-points, spin-polarised): 23 min on 16 vCPUs (AMD EPYC)."]}}